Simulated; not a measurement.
{"formula": "Ca2NiMnCm2O8", "space_group": "Cm", "property": "band gap", "method": {"name": "HSE06, without phonons or spin–orbit coupling, but for the values that name the coupling", "program": "dft", "known_error": "We have no test on such magnets, and in our tests on four magnetic dioxides of actinides HSE06 missed the measured gap by 0.3 eV on average."}, "notes": ["Whether the gap is direct is judged in the zone of the magnetic cell, which is twice as large as the crystal's primitive cell and folds its bands.", "Excitations within a partly filled d shell can absorb light far below this gap.", "That is with the moments along c, and is only an estimate, since a magnet's band edges may be other states in the two methods.", "The remaining notes are on the crystal's structure and ground state.", "Nearly all the compounds of Cm from which the hull is built are copies of like elements' compounds, so a missing competing phase is likelier than usual.", "r²SCAN+U can choose the wrong magnetic order, or give one to a crystal that really has none."], "caution": "The crystal's structure or ground state is in some doubt; see the notes after the results.", "values": {"band_gap_eV": 2.84, "gap_type": "direct", "least_direct_gap_eV": 2.84, "band_gap_with_spin_orbit_eV": 2.64, "sizes_of_the_largest_moments_within_atomic_spheres_μB": {"Cm": 6.4, "Mn": 2.65, "Ni": 1.65}}, "structure": {"cell": {"a": 11.813, "b": 5.293, "c": 5.512, "beta": 90.46}, "sites": [["Ca", "2a", 0, 0, 0], ["Ca", "2a", 0.2131, 0, 0.5107], ["Ni", "2a", 0.3555, 0, 0.9858], ["Mn", "2a", 0.8581, 0, 0.4865], ["Cm", "2a", 0.4958, 0, 0.4661], ["Cm", "2a", 0.7177, 0, 0.9731], ["O", "2a", 0.0198, 0, 0.4346], ["O", "2a", 0.1838, 0, 0.929], ["O", "2a", 0.5326, 0, 0.0495], ["O", "2a", 0.6893, 0, 0.5423], ["O", "4b", 0.3391, 0.2534, 0.2488], ["O", "4b", 0.3748, 0.2551, 0.7269]], "relaxed_in": "r²SCAN+U (U = 2.4 eV on Ni and 1.7 eV on Mn)", "starting_structure": "a guess, made by putting other elements into another crystal's structure, with its cell estimated from like compounds, by learned potentials and a fit to DFT's volumes"}, "ground_state": {"method": "r²SCAN+U", "program": "dft", "energy_above_hull_meV_per_atom": 34, "band_gap_eV": 1.9, "band_gap_with_spin_orbit_eV": 1.7, "magnetic_order": "antiferromagnetic"}, "notes_on_the_results": {"notes": ["The gap with spin–orbit coupling is HSE06's, less the 0.20 eV that the coupling takes from the gap in r²SCAN+U on this structure.", "The remaining notes are on the crystal's structure and ground state.", "The ground state's band edges weren't searched for again with spin–orbit coupling, so its gap with that may be too wide."]}, "run_times": {"this_property": ["HSE06 single point with band energies (28 atoms, 24 k-points, bands at 7 k-points, spin-polarised): 20 min on 16 vCPUs (Intel Xeon)."]}}